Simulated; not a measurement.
{"formula": "Ca2FeTaO6", "space_group": "P2_1/c", "property": "lattice thermal conductivity", "of": {"temperature_K": 600}, "method": {"name": "the phonons' Boltzmann equation with three-phonon, four-phonon and isotope scattering but none by spins, and wave-like tunnelling between branches, on forces from r²SCAN+U", "program": "The DFT code, phono3py 4.13 and FourPhonon 1.3, with our own scripts for the force constants", "known_error": "In our test of r²SCAN near 300 K on 7 crystals with such strongly damped phonons, it was typically a factor of 1.4 from the measured value, and mostly too low. None of those was a metal or a magnet, or held hydrogen."}, "notes": ["The crystal is taken as perfectly ordered, and any mixing of its elements on one kind of site, as in a solid solution, would usually lower the conductivity, and greatly if their masses differ widely.", "The conductivity is a mean over directions, for the perfect lattice as it is at 0 K, whether or not that survives to this temperature.", "The force constants were fitted to the forces in 36 randomly displaced supercells, with Born charges found by perturbation theory with PBEsol+U, on the crystal as relaxed in that, with a U of 3.5 eV on Fe.", "The forces are those of the antiferromagnetic state that was calculated, at 0 K. Heat that the spins carry is left out, and so is their scattering of phonons. That scattering would lower the lattice's part, above all where the spins are disordered. In our test at 300 K, MnF₂, MnO and MnTe, and NiO and Fe₂O₃ with a U, came out at 0.7 to 1.4 times their measured conductivities, but Cr₂O₃ at 3.4 times.", "The strongest bonds set the cubic forces' share, which says little of a loosely held atom.", "The carriers' medians are weighted by the heat that each mode carries, and that of the free path needn't be the product of the other two. These medians follow whichever modes still carry the heat, so more scattering can raise them.", "Branches are counted from the lowest at each wavevector.", "The phonons' mesh has 315 wavevectors, and a listed mode's share of the heat is that of all its equivalent wavevectors together. The modes nearest Γ also stand for the longer waves that the mesh misses, so their shares, and those of the lowest frequencies, depend on the mesh.", "Tunnelling between branches is in the conductivity, and is left out of the shares of the heat and of the medians.", "The heat capacity and the diffusivity too are the vibrations' alone.", "Wavevectors q are in the reciprocal axes of the conventional cell.", "The values leave out spin–orbit coupling.", "The remaining notes are on the crystal's structure and ground state.", "In our tests on oxides, the gap in r²SCAN with a U missed measured ones by 0.5 eV on average, and was about as often too wide as too narrow.", "r²SCAN+U can choose the wrong magnetic order, or give one to a crystal that really has none."], "caution": "Some of these results are doubtful; see the notes after them.", "values": {"conductivity_W_per_m_K": 2.9, "conductivity_by_axis_W_per_m_K": {"a": 2.9, "b": 2.7, "c": 2.9}, "principal_conductivities_W_per_m_K": [2.7, 2.9, 3.0], "isotopically_pure_conductivity_W_per_m_K": 2.9, "conductivity_in_100_nm_grains_W_per_m_K": 2.5, "conductivity_by_axis_within_one_100_nm_grain_W_per_m_K": {"a": 2.5, "b": 2.4, "c": 2.5}, "frequency_below_which_heat_is_carried_in_100_nm_grains_cm-1": {"50%": 84, "90%": 306}, "percent_of_heat_by_the_lowest_three_branches_in_100_nm_grains": 63, "lattice_thermal_diffusivity_mm2_per_s": 0.87, "isochoric_heat_capacity_MJ_per_m3_K": 3.31, "heat_carriers": {"median_free_path_nm": 13, "median_speed_km_per_s": 3.3, "median_lifetime_ps": 3.2, "percent_of_heat_capacity_that_carries_half_the_heat": 0.54}, "frequency_below_which_heat_is_carried_cm-1": {"50%": 76, "90%": 275}, "percent_of_heat_by_frequency_cm-1": {"0 to 50": 22, "50 to 100": 47, "100 to 150": 11, "150 to 200": 5, "200 to 250": 3, "250 to 300": 3, "300 to 350": 2, "350 to 400": 2, "over 400": 4}, "percent_of_heat_by_branch": {"1": 21, "2": 24, "3": 24, "4": 4, "5": 4, "6": 2, "7 to 60": 22}, "modes_that_carry_the_most_heat": [{"branch": 3, "at": "q = (1/9, 0, 0)", "equivalent_wavevectors": 2, "frequency_cm-1": 59, "speed_km_per_s": 6.7, "lifetime_ps": 9.8, "percent_of_heat": 4.3}, {"branch": 3, "at": "q = (1/9, 0, −1/5)", "equivalent_wavevectors": 2, "frequency_cm-1": 54, "speed_km_per_s": 6.6, "lifetime_ps": 9.6, "percent_of_heat": 3.9}, {"branch": 3, "at": "q = (0, 1/7, 0)", "equivalent_wavevectors": 2, "frequency_cm-1": 59, "speed_km_per_s": 6.6, "lifetime_ps": 6.4, "percent_of_heat": 3.1}, {"branch": 3, "at": "q = (0, 1/7, 1/5)", "equivalent_wavevectors": 4, "frequency_cm-1": 86, "speed_km_per_s": 6.2, "lifetime_ps": 4.1, "percent_of_heat": 2.8}, {"branch": 1, "at": "q = (0, 0, 1/5)", "equivalent_wavevectors": 2, "frequency_cm-1": 33, "speed_km_per_s": 3.7, "lifetime_ps": 18, "percent_of_heat": 2.4}, {"branch": 2, "at": "q = (0, 1/7, 0)", "equivalent_wavevectors": 2, "frequency_cm-1": 36, "speed_km_per_s": 4.1, "lifetime_ps": 12, "percent_of_heat": 2.3}, {"branch": 3, "at": "q = (1/9, 1/7, 0)", "equivalent_wavevectors": 4, "frequency_cm-1": 84, "speed_km_per_s": 6.3, "lifetime_ps": 3.2, "percent_of_heat": 2.2}, {"branch": 3, "at": "q = (0, 0, 1/5)", "equivalent_wavevectors": 2, "frequency_cm-1": 61, "speed_km_per_s": 6.8, "lifetime_ps": 4.8, "percent_of_heat": 2.2}], "heat_capacity_weighted_anharmonic_linewidth_percent_of_frequency": 5.2, "cubic_forces_at_classical_thermal_displacements_percent_of_harmonic": 21, "four_phonon_percent_of_heat_carrying_phonons_scattering": 12, "tunnelling_percent_of_conductivity": 29}, "structure": {"cell": {"a": 5.428, "b": 5.566, "c": 9.441, "beta": 124.91}, "sites": [["Ca", "4e", 0.2371, 0.0486, 0.7486], ["Fe", "2a", 0, 0, 0], ["Ta", "2d", 0.5, 0, 0.5], ["O", "4e", 0.1612, 0.2026, 0.4546], ["O", "4e", 0.2511, 0.7089, 0.4518], ["O", "4e", 0.3417, 0.0272, 0.2523]], "relaxed_in": "r²SCAN+U (U = 2.5 eV on Fe)", "starting_structure": "a guess, made by putting other elements into another crystal's structure, and relaxing or resizing it with learned potentials"}, "ground_state": {"method": "r²SCAN+U", "program": "dft", "energy_above_hull_meV_per_atom": 0, "magnetic_order": "antiferromagnetic"}, "notes_on_the_results": {"notes": ["The direction of the lowest principal value lies along b.", "The conductivity would be 11% higher without four-phonon scattering, and unchanged in the relaxation-time approximation.", "Our own correction for the longest sound waves, which phono3py's mesh samples poorly, gives 12% of the conductivity.", "The grains' walls are taken to scatter every phonon. The conductivity in grains includes 0.84 W/(m K) of tunnelling, which was calculated again with the walls' scattering added to the modes' widths. The values by axis within one grain include tunnelling.", "Tunnelling isn't calculated again for the mean values without four-phonon scattering and with one isotope of each element, but is held at 0.83 W/(m K).", "By the fitted force constants, the lowest optical mode at Γ is 94 cm⁻¹, moving the atoms mostly along a, with 66% of its kinetic energy on Ta, 14% on O and 13% on Ca; and the lowest mode of the waves that double the cell, at q = (0, 0, 1/2), is 74 cm⁻¹, moving the atoms mostly along a, with 53% of its kinetic energy on Ta, 18% on O, 16% on Ca and 13% on Fe. A mode can be low because its atoms are heavy, so these shares needn't show which atom is held most loosely.", "At 600 K its phonons are strongly damped. Heat then also shifts their frequencies, which is left out, and can change the value by a third or more.", "A separate calculation of its harmonic spectrum, by frozen waves, found no imaginary mode at its own wavevectors.", "The remaining notes are on the crystal's structure and ground state.", "Learned potentials relaxed some other structures of this formula and put them higher, and DFT didn't calculate them, so one may still be lower."]}, "run_times": {"this_property": ["Drawing of randomly displaced supercells: 4 s on 4 vCPUs (AMD EPYC).", "r²SCAN+U single point, 40 runs (spin-polarised): from 23 s (120 atoms, 3 k-points) to 2.1 min (200 atoms, 4 k-points) on 16 vCPUs (AMD EPYC), summing to 40 min.", "PBEsol+U single point, 2 runs (40 atoms, spin-polarised): 13 s (24 k-points) and 36 s (96 k-points) on 16 vCPUs (AMD EPYC).", "PBEsol+U relaxation (40 atoms, 24 k-points, spin-polarised, 5 steps): 25 s on 16 vCPUs (AMD EPYC).", "PBEsol+U single point with band energies, 2 runs (40 atoms, 96 k-points, spin-polarised): 57 s (bands at 53 k-points) and 70 s (bands at 73 k-points) on 16 vCPUs (AMD EPYC).", "PBEsol+U DFPT permittivity and Born charges with their ground state (40 atoms, 32 k-points, further k-points of its own for the field's response, spin-polarised): 3.5 min on 16 vCPUs (AMD EPYC).", "phono3py and FourPhonon, phonon Boltzmann transport with three-phonon scattering and randomly sampled four-phonon processes, after a fit of force constants to given forces (20 atoms, 315 three-phonon q-points): 4.9 min on 16 vCPUs (Intel Xeon).", "Together these used 14 vCPU-hours."]}}